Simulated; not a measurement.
{"formula": "Rb4IrO5", "space_group": "I4", "property": "effective masses", "method": {"name": "r²SCAN without spin–orbit coupling or phonons, as the bare bands' conductivity masses, averaged over each edge's carriers at 300 K", "program": "The DFT code and BoltzTraP2 26.3.1", "known_error": "We have no test on magnets or on bands as narrow as its holes', whose masses depend strongly on the functional, and whose real carriers often hop as small polarons."}, "notes": ["A carrier's mass is the harmonic mean over directions.", "The distance to the next band is the least at one k-point, among the states within 0.1 eV of the edge.", "Spin–orbit coupling on its heavy atoms can change the masses markedly.", "The moments are held in their order, which a real crystal may have lost at 300 K. Another order, even of nearly the same energy, can halve or double a heavy mass.", "The remaining notes are on the crystal's structure and ground state.", "With spin–orbit coupling a gap in r²SCAN is usually too narrow, so it needn't be nearer the real one than the gap without.", "The magnetic orders were compared without spin–orbit coupling, which is strong on Ir, and can change which is lowest.", "r²SCAN can choose the wrong magnetic order, or give one to a crystal that really has none."], "caution": "Some of these results are doubtful; see the notes after them.", "values": {"electron_mass_mₑ": 2.9, "electron_masses_by_direction_mₑ": {"in the ab plane": 6.8, "along c": 1.3}, "electron_density_of_states_mass_mₑ": 3.0, "effective_density_of_conduction_states_at_300_K_per_cm3": 1.3e+20, "distance_to_the_next_conduction_band_of_its_spin_eV": 0.11, "hole_mass_mₑ": 23, "hole_masses_by_direction_mₑ": {"in the ab plane": 32, "along c": 15}, "hole_density_of_states_mass_mₑ": 17, "effective_density_of_valence_states_at_300_K_per_cm3": 1.8e+21, "distance_to_the_next_valence_band_of_its_spin_eV": 0.0}, "structure": {"cell": {"a": 8.4, "c": 5.642}, "sites": [["Rb", "8c", 0.0986, 0.2991, 0], ["Ir", "2a", 0, 0, 0.457], ["O", "2a", 0, 0, 0.1297], ["O", "8c", 0.0717, 0.2147, 0.5066]], "relaxed_in": "r²SCAN", "starting_structure": "a calculated one from the Alexandria database"}, "ground_state": {"method": "r²SCAN", "program": "dft", "energy_above_hull_meV_per_atom": 26, "magnetic_order": "antiferromagnetic"}, "notes_on_the_results": {"notes": ["The gap of these bands, 1.17 eV, is well under HSE06's, 2.40, so their edges may be other states than the real ones, or have other shapes.", "The magnetic cell is twice as large as the crystal's primitive cell. That folds the bands, so the next band can be the same one, brought from another wavevector.", "The remaining notes are on the crystal's structure and ground state.", "Without a U, the gap in r²SCAN of a compound with moments on an open d shell can be several times too narrow."]}, "run_times": {"this_property": ["r²SCAN single point with band energies, 6 runs (20 atoms, 128 k-points, spin-polarised): from 25 s (bands at 26 k-points) to 2.3 min (bands at 129 k-points) on 16 vCPUs, summing to 6.9 min.", "BoltzTraP2, band interpolation and Boltzmann transport (20 atoms, 14 bands, 240 irreducible k-points): 5 s on 4 vCPUs (Intel Xeon).", "Together these used 1.8 vCPU-hours."]}}